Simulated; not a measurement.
{"formula": "La4BBr5", "space_group": "C2/m", "property": "plasma frequency and Fermi velocity", "method": {"name": "r²SCAN+rVV10", "program": "The DFT code and BoltzTraP2 26.3.1", "known_error": "In our tests on 28 metals, its plasma frequencies missed the measured ones by 13% in the median and were mostly too high, most of all in the magnets Fe and FeSn, at 1.7 and 2.6 times the measured."}, "notes": ["BoltzTraP2 interpolated the bands from 481 irreducible k-points. The sums over the Fermi surface are at 300 K, without spin–orbit coupling. The plasma frequency is Drude's, unscreened. All electrons are taken to have one mean free path λ, which isn't calculated. Correlations that make electrons heavier are left out."], "structure": {"cell": {"a": 18.627, "b": 4.163, "c": 8.479, "beta": 105.07}, "sites": [["La", "4i", 0.1497, 0, 0.0846], ["La", "4i", 0.5015, 0, 0.2192], ["B", "2a", 0, 0, 0], ["Br", "2c", 0, 0, 0.5], ["Br", "4i", 0.33, 0, 0.1715], ["Br", "4i", 0.3287, 0, 0.6468]], "relaxed_in": "r²SCAN+rVV10", "starting_structure": "a calculated one from the Open Quantum Materials Database"}, "values": {"plasma_frequency_eV": 1.93, "rms_fermi_velocity_1e5_m_per_s": 3.07, "resistivity_times_mean_free_path_1e-16_ohm_m2": 44.1, "lowest_plasma_frequency_eV": 0.88, "highest_plasma_frequency_eV": 2.99, "resistivity_times_mean_free_path_along_best_axis_1e-16_ohm_m2": 19.6, "resistivity_times_mean_free_path_along_worst_axis_1e-16_ohm_m2": 155}, "ground_state": {"method": "r²SCAN+rVV10", "program": "dft", "energy_above_hull_meV_per_atom": 25, "magnetic_order": "none"}, "notes_on_the_results": {"notes": ["The plasma frequency is 2.99 eV along b, 1.19 at 24° from [10−1] and 0.88 at 18° from [101], with a root mean square of 1.93. On their own k-mesh, these sums have 0.48 states per eV and atom at the Fermi level.", "The resistivity times λ is 19.6 × 10⁻¹⁶ Ω m² along b, 94.4 at 16° from [10−1] and 155 at 26° from [101], with a harmonic mean of 44.1."]}, "run_times": {"this_property": ["r²SCAN+rVV10 single point with band energies, 5 runs (10 atoms, 160 k-points): from 13 s (bands at 80 k-points) to 44 s (bands at 320 k-points) on 16 vCPUs (Intel Xeon), summing to 2.6 min.", "BoltzTraP2, band interpolation and Boltzmann transport, 3 runs (10 atoms): from 2 s (2 bands, 80 irreducible k-points) to 3 s (3 bands, 481 irreducible k-points) on 4 vCPUs (Intel Xeon), summing to 7 s.", "Together these used 42 vCPU-minutes."]}}